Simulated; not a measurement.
{"film": "amorphous TiSi₂O₆", "guest": "K", "charge": "+1", "method": "Plane-wave PAW DFT in our DFT code, at Γ, in fixed periodic cells with one added atom of the guest. Many starts were proposed by a learned potential, and r²SCAN found every structure here, with a cutoff of 330 eV, coarse grids and a held total spin. Energies are single points at those structures, with a free spin and the program's search for lower electronic states, in r²SCAN, r²SCAN+rVV10 and PBEsol at 570 eV, and in HSE06 and DD-PBE0 at 510 eV. (The cutoffs are smooth, and the program's warnings quote their upper ends, 10% higher.) Another method may prefer another site, spin or path than r²SCAN's. DD-PBE0 is PBE0 with 1/ε∞ of exact exchange, here 0.37. A full shell with a wide gap was tested for a magnetic state only in r²SCAN. There is no spin–orbit coupling, and no thermal or zero-point term. A cell's highest filled and lowest empty Kohn–Sham levels are given where they lie at the guest, shifted for its images, which can put them outside the gap.", "cells": "The film is modelled by 5 periodic cells, with no surface, which were chosen from 8 for a low energy and a wide gap. They were quenched from the melt, with springs to keep hot anions from pairing: 3 by the learned potential NEP89, under 1 GPa, at a median of about 10 K/ps and 2 by the learned potential PET-MAD-S 1.6 at a median of about 300 K/ps. The learned potential PET-MAD-S 1.6 then annealed each briefly and kept whichever of 210 or more local disturbances lowered it, and r²SCAN+rVV10 relaxed it to zero stress. This record uses 2 of them.", "check_against_measurements": "This film and charge haven't been checked. In the method's main check, which it missed, singly charged ions' barriers in SiO₂ and As₂Se₃ were about a quarter too low. Six looser comparisons were from 56% too low to 31% too high, and four disputed or doubtful measurements were missed by factors of 2 to 9.", "known_errors": "Cells' barriers scatter by a median 21% of their mean. A missed chain leaves a barrier too high, and a missed site too low. Searched twice as hard from another seed, 11 barriers under 2.8 eV moved by a mean of 7% (37% at worst). Higher ones are usually too high: 11 moved by a mean of 12% (39% at worst), mostly downwards. The RPA, at r²SCAN's structures, differed from 113 full shells' barriers by a mean of 4%, and VASP's r²SCAN from 14 barriers by 1%. In cells four times as large, 9 barriers at charge +1 moved by a mean of 1.4%, and 3 other saddles weren't found again. Real films have rarer and deeper traps, and other defects, than a few small cells do.", "film_alone": {"atoms_in_a_cell": {"O": 72, "Si": 24, "Ti": 12}, "density_g_per_cm3": 2.47, "r²SCAN_permittivity_at_Γ_as_a_median_of_three_cells": {"static": 5.7, "optical": 2.7}, "gap_at_Γ_eV": {"r²SCAN": 3.78, "r²SCAN+rVV10": 3.78, "PBEsol": 3.38, "HSE06": 5.08, "DD-PBE0": 7.1}}, "definitions": "A cell's barrier is the highest top on the lowest chain of hops found that takes the guest from its lowest site to a site at least 10 Å away, and counts from the lowest site. The search, in r²SCAN, pulled the guest from the low sites in many directions, ran elastic bands between some of them, converged the saddles that mattered, and relaxed to both sides of each. The other methods were run only at the first site and r²SCAN's one or two highest tops, so they can miss their own highest. It's that atom's own barrier, with no field and no other defect. The charge is the whole cell's, and the barrier has no correction for its images. The film's strain energy is that of its atoms as they stand, with the guest taken away, over the untouched film. Its lasting change compares the last site with the first, each emptied and relaxed. Two of the film's atoms count as bonded up to 0.33 Å over their covalent radii's sum, unless both are Si, Ge, B or P and they share two or more N, O or C neighbours. A bond is listed as broken or made only if their distance also changes by over 0.5 Å, and a metal's contacts with metals, Si or Ge aren't listed.", "this_charge's_mean_energy_over_the_stablest_at_mid-gap_eV": {"r²SCAN": 0.0, "HSE06": 0.0}, "mean_barrier_eV": {"r²SCAN": 1.35, "r²SCAN+rVV10": 1.33, "PBEsol": 1.21, "HSE06": 1.4, "DD-PBE0": 1.39}, "methods_spread_percent_of_r²SCAN's": 14, "methods_agree_on_the_cells'_order": true, "rates": {"about": "log₁₀ of the rate a second of such a move, from each method's mean barrier, with an assumed prefactor of 10¹³ a second, no field, and the film and the charge unchanged. An error of 0.2 eV is 1.5 powers of ten at 400 °C.", "100 °C": {"r²SCAN": -5.2, "r²SCAN+rVV10": -5.0, "PBEsol": -3.3, "HSE06": -5.9, "DD-PBE0": -5.8, "r²SCAN's_slowest_and_fastest_cells": [-7.9, -2.5]}, "400 °C": {"r²SCAN": 2.9, "r²SCAN+rVV10": 3.0, "PBEsol": 3.9, "HSE06": 2.5, "DD-PBE0": 2.6, "r²SCAN's_slowest_and_fastest_cells": [1.4, 4.4]}}, "by_cell": {"cell 1": {"search": "105 pulls and 5 bands met 25 sites and 10 converged saddles, in 4,101 force calls, of which the last 3,639 gained little or nothing.", "barrier_eV": {"r²SCAN": 1.55, "r²SCAN+rVV10": 1.53, "PBEsol": 1.4, "HSE06": 1.63, "DD-PBE0": 1.61, "RPA on r²SCAN's orbitals, at Γ only, with a screening cutoff of 400 eV": 1.54}, "r²SCAN": {"lowest_site": {"film's_bonds_changed": {"made": {"Ti–O": 1}}, "neighbours_Å": "O 2.89, O 2.96, O 2.98, O 2.99, O 3.00, O 3.07, O 3.23, O 3.27", "guest's_Bader_charge_e": 0.92, "cell's_moment_μB": 0, "film's_strain_energy_eV": 0.23, "atoms_within_3.6_Å_of_the_guest_xyz": "O -2.03 1.91 0.76; O -0.77 0.77 2.75; O -0.36 -1.75 2.38; O 1.95 -2.17 0.66; O -1.40 -2.65 0.16; O 2.55 0.15 1.70; O -1.75 -0.05 -2.72; O 0.69 -2.81 -1.53; O 2.16 2.60 0.96; Si -2.09 1.65 2.36"}, "highest_top": {"distance_from_the_lowest_site_Å": 6.7, "film's_bonds_changed_since_then": "none", "neighbours_Å": "O 2.48, O 2.51, O 2.65, O 2.70, O 2.74, O 2.87, O 2.90, O 3.07", "guest's_Bader_charge_e": 0.86, "cell's_moment_μB": 0, "film's_strain_energy_eV": 0.72, "atoms_within_3.6_Å_of_the_guest_xyz": "O -1.62 1.83 -0.41; O 1.59 -1.93 0.24; O -0.66 -2.13 -1.43; O 0.56 2.50 0.85; O 2.72 0.33 0.08; O 1.82 0.26 2.21; O -2.68 -0.48 -1.01; Si -2.31 0.99 -1.61; Si 2.50 -1.05 1.31; O -1.17 0.74 -2.74; Si -0.85 3.09 0.26; Si -2.26 -2.05 -1.03; Ti 2.22 2.00 1.39; Ti 0.73 -3.15 -0.80; O -2.37 -2.62 0.49"}, "hops": [{"top_eV": 1.13, "neighbours_at_the_top_Å": "O 2.39, O 2.50, O 2.57, O 2.66, O 2.77, O 2.90, O 3.27", "next_site_eV": 0.39, "neighbours_there_Å": "O 2.58, O 2.60, O 2.72, O 2.76, O 2.82, O 2.85, O 2.91, O 3.01", "guest_moves_Å": 5.1, "film's_largest_move_Å": 0.3, "lesser_sites_passed": 1}, {"top_eV": 1.55, "neighbours_at_the_top_Å": "O 2.48, O 2.51, O 2.65, O 2.70, O 2.74, O 2.87, O 2.90, O 3.07", "next_site_eV": 0.05, "neighbours_there_Å": "O 2.72, O 2.85, O 2.87, O 3.01, O 3.08, O 3.14", "guest_moves_Å": 6.3, "film's_largest_move_Å": 0.3}], "film's_bonds_changed_at_the_end": "none", "lasting_change_in_the_film_eV": 0.0}}, "cell 2": {"search": "191 pulls and 4 bands met 16 sites and 6 converged saddles, in 4,707 force calls, of which the last 3,662 gained little or nothing.", "barrier_eV": {"r²SCAN": 1.14, "r²SCAN+rVV10": 1.14, "PBEsol": 1.01, "HSE06": 1.17, "DD-PBE0": 1.16}, "r²SCAN": {"lowest_site": {"film's_bonds_changed": "none", "neighbours_Å": "O 2.69, O 2.73, O 2.82, O 2.94, O 3.04, O 3.05", "guest's_Bader_charge_e": 0.91, "cell's_moment_μB": 0, "film's_strain_energy_eV": 0.28, "atoms_within_3.6_Å_of_the_guest_xyz": "O 2.46 -0.92 -0.57; O -0.91 2.37 -1.00; O -1.81 -1.57 1.49; O 2.28 0.06 1.86; O -0.05 -3.03 0.23; O 1.03 1.48 -2.45; O -2.53 -1.17 -1.77; Si 3.09 -1.02 0.92; Si 0.26 2.85 -2.04; Si -1.55 -3.06 0.89"}, "highest_top": {"distance_from_the_lowest_site_Å": 4.6, "film's_bonds_changed_since_then": "none", "neighbours_Å": "O 2.37, O 2.50, O 2.75, O 2.76, O 3.19", "guest's_Bader_charge_e": 0.89, "cell's_moment_μB": 0, "film's_strain_energy_eV": 0.71, "atoms_within_3.6_Å_of_the_guest_xyz": "O -1.65 -0.85 1.47; O 1.80 1.60 -0.66; O -0.75 -1.88 -1.86; O 1.21 -0.37 -2.45; Si 2.40 0.47 -1.71; O -0.50 1.27 2.88; O 3.19 -0.69 -0.92; Si 0.33 -1.60 -3.05; O -1.52 2.96 1.12; Ti -1.56 -0.20 3.15"}, "hops": [{"top_eV": 1.14, "neighbours_at_the_top_Å": "O 2.37, O 2.50, O 2.75, O 2.76, O 3.19", "next_site_eV": 0.19, "neighbours_there_Å": "O 2.78, O 2.79, O 2.92, O 2.93, O 3.03, O 3.04, O 3.22, O 3.24, O 3.25", "guest_moves_Å": 5.9, "film's_largest_move_Å": 0.6, "lesser_sites_passed": 1}, {"top_eV": 0.36, "neighbours_at_the_top_Å": "O 2.56, O 2.61, O 2.65, O 3.15", "next_site_eV": 0.16, "neighbours_there_Å": "O 2.61, O 2.67, O 2.73, O 2.77, O 2.78, O 3.03", "guest_moves_Å": 5.2, "film's_largest_move_Å": 0.2, "lesser_sites_passed": 2}], "film's_bonds_changed_at_the_end": {"made": {"Ti–O": 1}}, "lasting_change_in_the_film_eV": 0.0}}}, "run_times": ["further relaxations at one charge, in r²SCAN at the searches' cutoff, in our DFT code, 2 runs (109 atoms): 551 to 729 s each on 8 vCPUs (AMD EPYC).", "a stretch of the search for hops, in r²SCAN at the searches' cutoff, in our DFT code, 3 runs (109 atoms): 4,585 to 7,491 s each on 16 vCPUs (AMD EPYC, Intel Xeon).", "single points in r²SCAN, with the search for lower states, in our DFT code, 5 runs (108 to 109 atoms): 136 to 291 s each on 8 vCPUs (AMD EPYC, AMD EPYC 9755).", "single points in r²SCAN, then r²SCAN+rVV10, then PBEsol, with the search for lower states, in our DFT code, 4 runs (109 atoms): 110 to 136 s each on 8 vCPUs (AMD EPYC, AMD EPYC 9755).", "single points in HSE06, then DD-PBE0, with the search for lower states, in our DFT code, 4 runs (109 atoms): 16 to 21 s each on one H100.", "relaxations of the film with the guest taken out, in r²SCAN at the searches' cutoff, in our DFT code, 2 runs (108 atoms): 258 to 514 s each on 4 vCPUs (AMD EPYC 9755, Intel Xeon).", "single point with r²SCAN, then the RPA, in our DFT code, 2 runs (109 atoms): 47 to 48 s each on one H100."]}